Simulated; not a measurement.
{"formula": "AgCl", "space_group": "Fm-3m", "property": "sound speeds, the Debye temperature, and rough estimates of the thermal conductivity", "method": {"name": "Christoffel's equation for sound, starting from the crystal as relaxed in optB86b-vdW", "program": "VASP 6.6.1", "run_in": "optB86b-vdW", "by_quantity": ["Debye temperature, longitudinal speed of sound, transverse speed of sound: optB86b-vdW, from the elastic constants"], "in_general": "The elastic constants, from strained cells in the ground state's own method, give the speeds and the Debye temperature. Cahill's model gives the conductivity of a glass, and Slack's formula a rough one for the crystal, with no scattering calculated and the anharmonicity guessed from Poisson's ratio. In our test on 51 measured crystals, with r²SCAN's elastic constants, Slack's was typically off by a factor of 2.6, either way. The ground state's own program gives the stresses. Our own scripts fit the elastic constants to them, and apply the published formulas."}, "caution": "Some of these results are doubtful; see the notes after them.", "values": {"longitudinal_sound_speed_of_a_polycrystal_in_km/s": 3.3, "shear_sound_speed_of_a_polycrystal_in_km/s": 1.17, "Debye_mean_of_the_sound_speeds_in_km/s": 1.28, "highest_sound_speed_in_any_direction_in_km/s": 3.59, "lowest_sound_speed_in_any_direction_in_km/s": 0.89, "acoustic_impedance_of_a_polycrystal_in_MRayl": 18.7, "Debye_temperature_from_the_elastic_constants_in_K": 138, "least_lattice_thermal_conductivity_at_300_K_by_Cahill's_model_in_W/(m_K)": 0.4, "lattice_thermal_conductivity_at_300_K_by_Slack's_formula_in_W/(m_K)": 0.4}, "structure": {"cell": {"a": 5.52}, "sites": [["Ag", "4a", 0, 0, 0], ["Cl", "4b", 0.5, 0.5, 0.5]], "relaxed_in": "optB86b-vdW", "starting_structure": "a measured one from the Crystallography Open Database"}, "notes_on_the_results": {"notes": ["Sound, from the elastic constants by VASP's optB86b-vdW: in a polycrystal 3.30 km/s lengthwise and 1.17 in shear, from a bulk modulus of 51.2 GPa, a shear modulus of 7.7 GPa and a density of 5.66 g/cm³. Its acoustic impedance is 18.7 MRayl.", "The three waves' speeds in km/s are 3.59, 0.89 and 0.89 along a. Over all directions they range from 0.89 to 3.59.", "Debye temperature: 138 K, from a mean speed of 1.28 km/s, which is over the single crystal's directions and weights the slowest waves most.", "Cahill's model gives 0.40 W/(m K) at 300 K for the conductivity that its lattice would have as a glass, which is roughly the least that it could have.", "Slack's formula gives 0.35 W/(m K) at 300 K, for 2 atoms in the primitive cell and a Grüneisen parameter of 2.99, which is only guessed from Poisson's ratio, 0.43. No scattering of phonons was calculated. That is under the value for a glass, so one of the two estimates has failed here."]}, "run_times": {"this_calculation": ["The learned potential PET-OMat, finite-difference Hessian to precondition DFT's relaxation, 2 runs (2 atoms): 1 s each on 4 vCPUs (AMD EPYC).", "VASP, optB86b-vdW relaxation in a fixed cell for the elastic constants, 2 runs (2 atoms, 11×11×11 k-mesh, 1 step): 26 to 52 s each on 16 vCPUs (AMD EPYC).", "Together these used 21 vCPU-minutes."]}}